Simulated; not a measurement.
{"formula": "Pd5InAs", "space_group": "P4/mmm", "property": "vacancy", "of": {"defect": "Pd vacancy", "site": ["Pd", "4i", 0, 0.5, 0.2881], "charge": 0}, "method": {"name": "r²SCAN supercell, relaxed in a fixed cell", "program": "dft", "known_error": "In 25 pure metals the vacancy's energy was 0.3 eV from the measured one on average and up to 1.1 eV off; no alloy or metallic compound was checked, and of magnetic compounds only two oxides, whose O vacancies were 0.3 and 0.9 eV too high."}, "notes": ["It is in a supercell of 56 atoms that repeats every 10.7 Å.", "In the compound the chemical potential of Pd is at most its element's, and wherever it is lower, the vacancy costs less by as much.", "An element's sites are numbered in the order in which the structure lists them."], "values": {"formation_energy_with_its_atom_put_in_its_element_eV": 1.25, "the_same_with_no_atom_moved_eV": 1.31, "element_as": "fcc Pd (space group Fm-3m, ferromagnetic in r²SCAN, unlike the real metal; the moments lower that metal by about 10 meV per Pd atom)", "change_of_net_moment_muB": 0.0}, "structure": {"cell": {"a": 4.01, "c": 7.035}, "sites": [["Pd", "1a", 0, 0, 0], ["Pd", "4i", 0, 0.5, 0.2881], ["In", "1c", 0.5, 0.5, 0], ["As", "1b", 0, 0, 0.5]], "relaxed_in": "r²SCAN", "starting_structure": "a calculated one from the Materials Project"}, "ground_state": {"method": "r²SCAN", "program": "dft", "energy_above_hull_meV_per_atom": 0, "magnetic_order": "none"}, "notes_on_the_results": {"notes": ["Of the sites that DFT relaxed, the cheapest is Pd2.", "Relaxing moves the nearest atoms: 2 As by 0.04 Å inwards; 7 Pd by 0.03 Å inwards on average; 2 In by 0.04 Å inwards.", "A learned potential (PET-OMat) gave DFT its first guesses, and found no other low minimum by pushing the atoms around this vacancy. Also relaxed: Pd1, 0.08 eV higher (its largest move is As's 0.04 Å)."]}, "run_times": {"this_property": ["The learned potential PET-OMat, relaxations of a supercell with a vacancy (55 atoms, 2 defect positions): 22 s on 16 vCPUs (AMD EPYC).", "r²SCAN relaxation in a fixed cell, 3 runs (16 k-points): from 17 s (55 atoms, 4 steps) to 75 s (56 atoms, 4 steps) on 16 vCPUs (Intel Xeon), summing to 2.3 min.", "r²SCAN single point, 7 runs (55 atoms): from 23 s (16 k-points, spin-polarised) to 5.1 min (192 k-points) on 16 vCPUs (Intel Xeon), summing to 12 min.", "r²SCAN single point, 3 runs: from 8 s (7 atoms, 128 k-points) to 43 s (55 atoms, 16 k-points) on 4 vCPUs (Intel Xeon), summing to 78 s.", "Together these used 4.1 vCPU-hours.", "Its runs, timed or not, include those on the perfect crystal, but not any shared ones behind its element's energy."]}}